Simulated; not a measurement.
{"formula": "Ta2S", "space_group": "P4/nmm", "property": "plasma frequency and Fermi velocity", "method": {"name": "r²SCAN+rVV10", "program": "The DFT code and BoltzTraP2 26.3.1", "known_error": "In our tests on 28 metals, its plasma frequencies missed the measured ones by 13% in the median and were mostly too high, most of all in the magnets Fe and FeSn, at 1.7 and 2.6 times the measured."}, "notes": ["BoltzTraP2 interpolated the bands from 1245 irreducible k-points. The sums over the Fermi surface are at 300 K, without spin–orbit coupling. The plasma frequency is Drude's, unscreened. All electrons are taken to have one mean free path λ, which isn't calculated. Correlations that make electrons heavier are left out."], "values": {"plasma_frequency_eV": 3.46, "rms_fermi_velocity_1e5_m_per_s": 3.52, "resistivity_times_mean_free_path_1e-16_ohm_m2": 17.5, "lowest_plasma_frequency_eV": 2.63, "highest_plasma_frequency_eV": 3.81, "resistivity_times_mean_free_path_along_best_axis_1e-16_ohm_m2": 14.4, "resistivity_times_mean_free_path_along_worst_axis_1e-16_ohm_m2": 30.8}, "structure": {"origin_choice": 2, "cell": {"a": 3.309, "c": 9.259}, "sites": [["Ta", "2c", 0.25, 0.25, 0.0839], ["Ta", "2c", 0.25, 0.25, 0.7314], ["S", "2c", 0.25, 0.25, 0.3733]], "relaxed_in": "r²SCAN+rVV10", "starting_structure": "a calculated one from the Alexandria database"}, "ground_state": {"method": "r²SCAN+rVV10", "program": "dft", "energy_above_hull_meV_per_atom": 50, "magnetic_order": "none"}, "notes_on_the_results": {"notes": ["The plasma frequency is 3.81 eV in the ab plane and 2.63 along c, with a root mean square of 3.46. On their own k-mesh, these sums have 0.62 states per eV and atom at the Fermi level.", "The resistivity times λ is 14.4 × 10⁻¹⁶ Ω m² in the ab plane and 30.8 along c, with a harmonic mean of 17.5.", "The remaining notes are on the crystal's structure and ground state.", "Another structure of this formula, a measured one (COD 2106954) in space group Pbcm, lies 28 meV per atom below the crystal.", "Spin–orbit coupling takes the ground state's density of states at the Fermi level from 0.61 to 0.48 per eV per atom."]}, "run_times": {"this_property": ["r²SCAN+rVV10 single point with band energies, 2 runs (6 atoms, 432 k-points): 10 s (bands at 84 k-points) and 14 s (bands at 192 k-points) on 4 vCPUs (AMD EPYC).", "r²SCAN+rVV10 single point with band energies, 5 runs (6 atoms, 432 k-points): from 8 s (bands at 320 k-points) to 12 s (bands at 1,245 k-points) on 16 vCPUs (AMD EPYC), summing to 48 s.", "BoltzTraP2, band interpolation and Boltzmann transport, 4 runs (6 atoms, 6 bands): from 3 s (84 irreducible k-points) to 14 s (1,245 irreducible k-points) on 4 vCPUs (AMD EPYC), summing to 28 s.", "Together these used 16 vCPU-minutes."]}}